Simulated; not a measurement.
{"material": "amorphous SiO₂/largely crystalline HfO₂ with an oxide layer of La, at 10.9×10¹⁴ cations/cm²", "family": "thinner and thicker dipole layers between amorphous silica and largely crystalline hafnia", "design": {"dopant": "La", "codopant": null, "share": 50, "cations": 12}, "added_cations_1e14_per_cm2": {"La": 10.88}, "method": "Learned potentials made this structure. NEP89 quenched the two films, and PET-MAD relaxed them, and then, with every mass set to 25 u, melted the middle of the stack at 5000 K, held it at 3200 K for 4.5 ps, cooled it to 1400 K in 9 ps and then to 100 K, and relaxed it. r²SCAN at 500 eV (PAW, Γ point, dipole correction) then relaxed it for up to 12 steps, towards 0.12 eV/Å. Atoms tagged 0 stayed where the potentials put them, and those tagged 2 moved as one body. The undoped stacks' and crystalline oxides' values were calculated beforehand in the DFT code, with the same PAW files. A threshold shift is the vacuum step of a blank, which is the same stack with a layer of HfO₂, less this stack's. The blank's layer has as many cations as this one. What HSE06 adds to the blank is taken from a blank with eight. No cell was tested for whether bonds still join the silica to the hafnia.", "check_against_measurements": "At this dose the method failed its check. With La, Al and Y, mean shifts from the blank were 0.37 V off, where predicting no shift gives 0.29, though the three came out in the measured order. From the stack with no layer, which wasn't the check's zero, they were 0.20 V off. The measured values were interpolated or scaled from other doses, and the other elements and quantities are unchecked at this one. Measured with La alone, in other stacks: −55 mV for each 10¹⁴/cm² (Suarez-Segovia et al., IEEE Electron Device Letters), and −0.35 V from a cap of unknown dose (Sato et al., VLSI Symposium 2008).", "limits": "There is no silicon channel, gate metal or fixed charge, and the layer was put at the interface by hand. The potentials have no explicit long-range electrostatics. PET-MAD's energies favour large dipoles more than r²SCAN's do, so it probably exaggerates differences between layers. The slab's free faces can set its gap. The melt's height is fixed by an assumed volume for each oxide, which the added thickness mostly repeats.", "note": "This is one small glass. Its step scatters from glass to glass by 0.6 to 1.2 V, depending on the layer, so only the mean of many is a prediction. A state's shares are as the DFT code divides it among the atoms, and another division would give other shares.", "zero_of_the_shifts": "The blank only adds HfO₂ to HfO₂, which should shift nothing, yet its vacuum step lies 0.41 ± 0.05 V from that of the stack with no layer, for an unknown cause. So the zero of these shifts is unsure by about that much, and those from the blank were mostly more negative than the measured ones.", "threshold_shift_of_all_cells_V": {"mean": -0.911, "standard_error": 0.063, "cells": 128, "mean_from_the_stack_with_no_layer": -0.501}, "r2SCAN": {"vacuum_step_hafnia_less_silica_eV": -0.664, "slab_gap_eV": 4.315, "highest_filled_state_shares": {"O": 0.91, "Si": 0.0, "Hf": 0.02, "La": 0.07}, "lowest_empty_state_shares": {"O": 0.4, "Si": 0.05, "Hf": 0.04, "La": 0.51}, "threshold_shift_V": -1.14, "largest_force_left_eV_per_angstrom": 0.209, "dopants": {"La": {"effective_coordination_number": 5.67, "oxygen_bond_angstrom": 2.439, "share_of_its_oxygens_on_Si": 0.41, "share_of_its_oxygens_on_Hf": 0.59}}, "Si_O_Si_bridges": 40, "oxygens_on_one_Si": 16, "O_O_bonds": 0}, "structure_from_the_learned_potentials": {"cell_angstrom": [10.5, 10.5, 31.0], "elements": "O O Si O O O O O O Si Si O Si Si Si O O O Si O O O Si O O O Si Si O O Si O O O Si O Si O O Si O O O O O Si O Si O Si Si O O Si Si Si O O O O O Si O O O O Si Si O O O O Hf Hf O Hf O O Hf O Hf O O Hf Hf O Hf O Hf O O O O O O Hf O O O O O Hf O Hf O O Hf Hf O O Hf O O O O O O O O O Hf O O O O Hf O O Hf Hf Hf O O Hf O Hf Hf O O O O O Hf O La La O O La La O La O O O O O O O La O O La O La La O La La O La O O O", "tags": "100001000111110101000100000111101001000111011101100111001001000100101010111212121111222121222211111122111121212122212122121122121111222222221122111111111111111111111111111111", "positions_angstrom": [[5.053, 4.432, 10.146], [2.27, 1.735, 8.404], [4.449, 5.534, 6.206], [8.019, 7.15, 5.214], [8.524, 3.012, 6.438], [10.426, 5.156, 10.529], [5.318, 6.712, 5.466], [0.569, 9.319, 8.654], [6.514, 10.289, 7.704], [3.099, 0.781, 9.529], [8.695, 9.067, 17.11], [5.924, 8.357, 9.746], [1.818, 2.112, 11.636], [4.811, 6.443, 13.396], [6.81, 8.898, 8.522], [9.673, 5.356, 14.51], [5.598, 1.404, 5.841], [8.351, 9.081, 9.178], [6.651, 0.181, 6.106], [6.735, 7.722, 7.412], [9.37, 0.597, 7.857], [4.533, 0.899, 12.804], [8.494, 4.187, 7.551], [1.124, 5.967, 8.329], [9.398, 8.479, 6.905], [2.342, 7.92, 7.183], [1.857, 1.486, 6.816], [9.957, 3.645, 10.166], [4.61, 0.981, 10.096], [8.625, 7.512, 16.682], [10.1, 4.395, 15.766], [7.057, 4.287, 8.251], [4.255, 5.184, 12.506], [2.818, 5.676, 6.112], [5.484, 4.293, 8.596], [3.034, 3.162, 11.356], [4.62, 2.615, 6.339], [8.17, 0.663, 5.669], [8.886, 5.684, 7.135], [6.255, 8.322, 11.369], [9.073, 10.227, 16.006], [7.878, 3.164, 13.435], [1.88, 10.378, 6.584], [5.106, 7.617, 12.265], [0.552, 2.64, 10.733], [1.15, 6.136, 9.981], [4.791, 5.529, 7.802], [3.723, 4.597, 11.105], [7.678, 7.587, 11.641], [1.972, 9.331, 7.818], [1.638, 6.504, 6.863], [6.626, 1.919, 11.434], [0.775, 7.519, 10.672], [8.056, 2.223, 12.139], [9.27, 1.555, 6.534], [6.573, 7.714, 5.792], [3.699, 6.897, 14.476], [0.367, 1.914, 6.257], [4.869, 4.063, 5.606], [6.329, 9.912, 11.655], [4.868, 2.918, 7.94], [9.285, 6.987, 6.252], [3.149, 9.836, 8.81], [8.62, 3.425, 11.065], [9.59, 3.572, 8.579], [6.321, 9.27, 5.319], [5.451, 0.81, 11.517], [9.541, 9.507, 8.161], [2.145, 0.718, 10.839], [3.066, 2.214, 6.019], [2.61, 5.568, 10.439], [0.346, 6.641, 5.861], [4.881, 4.65, 21.591], [10.241, 1.682, 20.146], [1.027, 8.328, 20.51], [3.124, 0.846, 24.249], [6.563, 3.58, 21.957], [8.374, 9.937, 23.77], [4.85, 9.905, 21.669], [6.623, 7.532, 25.784], [2.866, 7.223, 20.437], [8.469, 7.424, 20.133], [3.273, 3.471, 21.873], [3.113, 2.08, 20.401], [10.124, 6.093, 24.26], [3.12, 4.719, 25.734], [8.377, 3.429, 25.357], [10.104, 5.566, 22.057], [4.875, 8.68, 25.354], [1.585, 5.72, 19.909], [1.375, 7.209, 23.968], [4.873, 1.964, 23.963], [4.874, 7.212, 23.966], [3.122, 9.97, 25.717], [1.577, 1.791, 13.171], [6.515, 6.864, 19.811], [5.967, 7.457, 17.979], [6.569, 0.464, 22.101], [3.512, 8.429, 18.958], [4.529, 0.466, 19.99], [10.122, 7.532, 25.783], [3.124, 6.092, 24.26], [4.623, 6.118, 20.156], [1.439, 4.68, 21.658], [4.209, 9.629, 16.757], [10.271, 0.397, 21.957], [6.623, 6.096, 24.257], [5.394, 9.741, 18.33], [10.128, 2.279, 25.777], [2.804, 2.567, 18.455], [8.374, 8.683, 25.355], [6.595, 6.138, 22.037], [8.379, 4.688, 23.777], [1.378, 1.963, 23.958], [1.37, 9.935, 23.77], [1.598, 0.511, 19.977], [6.626, 9.975, 25.726], [3.149, 0.702, 22.118], [4.879, 9.936, 23.771], [10.129, 4.721, 25.734], [1.552, 9.856, 21.652], [3.124, 2.276, 25.784], [8.982, 3.102, 20.825], [1.455, 7.488, 17.01], [4.87, 4.685, 23.778], [4.873, 3.428, 25.358], [6.069, 8.844, 20.424], [6.624, 4.722, 25.728], [1.571, 2.685, 16.874], [8.21, 4.804, 21.565], [4.793, 3.057, 17.546], [0.0, 2.093, 18.205], [8.373, 7.212, 23.966], [10.126, 0.844, 24.25], [6.624, 2.282, 25.78], [1.374, 8.679, 25.355], [6.624, 0.846, 24.252], [3.126, 7.529, 25.786], [10.123, 9.973, 25.725], [8.375, 1.963, 23.964], [3.563, 2.569, 16.049], [3.043, 5.952, 22.153], [1.377, 3.428, 25.356], [1.374, 4.684, 23.775], [6.768, 2.038, 20.329], [8.435, 9.363, 21.311], [1.512, 0.864, 16.173], [10.039, 8.613, 13.469], [3.793, 7.012, 16.914], [10.474, 0.462, 14.284], [9.22, 4.828, 17.075], [7.032, 5.597, 16.479], [1.198, 2.946, 20.758], [1.865, 9.389, 14.598], [9.919, 9.081, 18.212], [3.276, 8.634, 21.842], [8.545, 0.64, 19.743], [4.809, 3.289, 19.846], [1.188, 4.599, 16.163], [1.649, 9.71, 17.854], [6.711, 3.337, 16.765], [5.844, 1.269, 18.005], [9.647, 9.013, 11.424], [6.236, 6.012, 14.099], [1.122, 7.351, 14.573], [8.135, 5.334, 12.784], [4.769, 5.026, 17.226], [3.538, 0.496, 14.759], [8.266, 1.714, 17.148], [7.42, 5.064, 19.654], [10.16, 6.663, 18.565], [7.326, 9.703, 17.715], [9.024, 0.935, 12.275], [10.026, 2.76, 15.605]]}, "structure_after_r2SCAN": {"cell_angstrom": [10.5, 10.5, 31.0], "elements": "O O Si O O O O O O Si Si O Si Si Si O O O Si O O O Si O O O Si Si O O Si O O O Si O Si O O Si O O O O O Si O Si O Si Si O O Si Si Si O O O O O Si O O O O Si Si O O O O Hf Hf O Hf O O Hf O Hf O O Hf Hf O Hf O Hf O O O O O O Hf O O O O O Hf O Hf O O Hf Hf O O Hf O O O O O O O O O Hf O O O O Hf O O Hf Hf Hf O O Hf O Hf Hf O O O O O Hf O La La O O La La O La O O O O O O O La O O La O La La O La La O La O O O", "tags": "100001000111110101000100000111101001000111011101100111001001000100101010111212121111222121222211111122111121212122212122121122121111222222221122111111111111111111111111111111", "positions_angstrom": [[5.087, 4.528, 10.149], [2.27, 1.735, 8.404], [4.449, 5.534, 6.206], [8.019, 7.15, 5.214], [8.524, 3.012, 6.438], [10.506, 5.19, 10.512], [5.318, 6.712, 5.466], [0.569, 9.319, 8.654], [6.514, 10.289, 7.704], [3.115, 0.789, 9.511], [8.626, 9.815, 17.186], [5.872, 8.401, 9.712], [1.852, 2.252, 11.529], [4.57, 6.715, 13.353], [6.81, 8.898, 8.522], [9.147, 5.853, 14.395], [5.598, 1.404, 5.841], [8.342, 9.075, 9.166], [6.651, 0.181, 6.106], [6.735, 7.722, 7.412], [9.37, 0.597, 7.857], [4.642, 1.171, 12.715], [8.494, 4.187, 7.551], [1.124, 5.967, 8.329], [9.398, 8.479, 6.905], [2.342, 7.92, 7.183], [1.857, 1.486, 6.816], [9.974, 3.719, 10.156], [4.638, 0.998, 10.009], [8.6, 8.286, 16.681], [9.876, 5.032, 15.606], [7.057, 4.287, 8.251], [4.265, 5.323, 12.497], [2.818, 5.676, 6.112], [5.484, 4.293, 8.596], [3.029, 3.326, 11.22], [4.62, 2.615, 6.339], [8.17, 0.663, 5.669], [8.886, 5.684, 7.135], [6.138, 8.394, 11.339], [9.421, 10.879, 16.236], [7.759, 3.008, 13.376], [1.88, 10.378, 6.584], [4.877, 7.8, 12.144], [0.552, 2.66, 10.645], [1.149, 6.235, 9.978], [4.791, 5.529, 7.802], [3.732, 4.763, 11.07], [7.508, 7.584, 11.671], [1.972, 9.331, 7.818], [1.638, 6.504, 6.863], [6.71, 1.946, 11.153], [0.691, 7.601, 10.653], [8.066, 2.242, 11.991], [9.27, 1.555, 6.534], [6.573, 7.714, 5.792], [3.401, 7.238, 14.316], [0.367, 1.914, 6.257], [4.869, 4.063, 5.606], [6.326, 9.978, 11.617], [4.868, 2.918, 7.94], [9.285, 6.987, 6.252], [3.149, 9.836, 8.81], [8.65, 3.536, 11.079], [9.59, 3.572, 8.579], [6.321, 9.27, 5.319], [5.496, 0.902, 11.414], [9.541, 9.507, 8.161], [2.216, 0.81, 10.854], [3.066, 2.214, 6.019], [2.659, 5.782, 10.424], [0.346, 6.641, 5.861], [4.787, 5.612, 21.39], [10.16, 2.721, 19.928], [0.932, 9.284, 20.422], [3.046, 1.861, 24.034], [6.524, 4.634, 21.709], [8.296, 10.953, 23.555], [4.81, 10.923, 21.452], [6.545, 8.548, 25.569], [2.751, 8.225, 20.253], [8.35, 8.045, 20.383], [3.189, 4.429, 21.682], [3.038, 3.057, 20.156], [10.046, 7.109, 24.045], [3.042, 5.734, 25.519], [8.299, 4.444, 25.142], [10.07, 6.518, 21.87], [4.797, 9.696, 25.139], [1.53, 6.658, 19.75], [1.297, 8.225, 23.753], [4.794, 2.979, 23.748], [4.796, 8.227, 23.751], [3.044, 10.985, 25.502], [1.631, 2.07, 13.092], [6.349, 7.823, 19.685], [5.865, 8.414, 17.833], [6.506, 1.489, 21.878], [3.393, 9.428, 18.746], [4.446, 1.437, 19.773], [10.044, 8.547, 25.568], [3.046, 7.108, 24.045], [4.494, 7.088, 19.946], [1.392, 5.627, 21.482], [4.307, 10.399, 16.473], [10.196, 1.423, 21.717], [6.545, 7.111, 24.042], [5.3, 10.665, 18.133], [10.05, 3.294, 25.562], [2.734, 3.548, 18.196], [8.296, 9.698, 25.14], [6.393, 7.116, 21.84], [8.301, 5.703, 23.562], [1.3, 2.978, 23.743], [1.291, 10.95, 23.555], [1.522, 1.465, 19.748], [6.548, 10.99, 25.511], [3.091, 1.71, 21.904], [4.801, 10.951, 23.556], [10.051, 5.737, 25.52], [1.499, 10.872, 21.449], [3.046, 3.291, 25.569], [8.93, 4.243, 20.47], [1.262, 8.181, 17.14], [4.792, 5.701, 23.563], [4.795, 4.444, 25.144], [6.064, 9.852, 20.198], [6.546, 5.737, 25.513], [1.519, 3.487, 16.605], [8.147, 5.942, 21.313], [4.7, 3.952, 17.275], [-0.015, 2.933, 17.98], [8.294, 8.228, 23.751], [10.048, 1.859, 24.036], [6.546, 3.297, 25.565], [1.296, 9.694, 25.14], [6.546, 1.862, 24.037], [3.048, 8.545, 25.571], [10.045, 10.988, 25.51], [8.297, 2.978, 23.749], [3.502, 3.384, 15.784], [2.961, 6.946, 21.952], [1.299, 4.443, 25.141], [1.296, 5.699, 23.56], [6.708, 3.08, 20.111], [8.439, 10.313, 21.008], [1.488, 1.647, 16.009], [10.024, 9.109, 13.524], [3.724, 7.963, 16.767], [10.42, 0.904, 14.205], [9.176, 5.494, 17.003], [6.994, 6.445, 16.489], [1.146, 3.931, 20.506], [1.816, 9.892, 14.872], [9.57, 9.748, 18.526], [3.24, 9.642, 21.608], [8.466, 1.671, 19.466], [4.714, 4.251, 19.641], [0.986, 5.355, 15.746], [1.271, 10.512, 17.693], [6.626, 4.17, 16.478], [5.743, 2.164, 17.767], [9.488, 9.029, 11.477], [5.975, 6.414, 14.133], [0.984, 7.839, 14.717], [7.589, 5.27, 12.84], [4.675, 5.926, 17.052], [3.486, 1.173, 14.657], [8.154, 2.492, 16.942], [7.257, 6.075, 19.28], [10.031, 7.327, 18.593], [7.245, 10.61, 17.433], [9.069, 0.984, 12.083], [9.898, 3.41, 15.427]]}, "run_times": ["melt and quench of 2 cells with the learned potential PET-MAD, 64 runs (174 atoms): 2,395 to 6,739 s each on 4 vCPUs (AMD EPYC, Intel Xeon).", "r²SCAN relaxation, 128 runs (174 atoms): 139 to 1,175 s each on 16 vCPUs (AMD EPYC, Intel Xeon).", "HSE06 single point, 4 runs (174 atoms): 492 to 1,382 s each on 16 vCPUs (AMD EPYC, Intel Xeon)."]}